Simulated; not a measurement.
{"formula": "BaMoO4", "space_group": "I4_1/a", "property": "the optical frequencies, with the atoms that move in each", "method": {"name": "lattice dynamics at Γ, starting from the crystal as relaxed in PBE", "program": "our DFT code", "run_in": "PBE", "as_run": ["Our DFT code calculated the vibrations at Γ by perturbation theory in PBE, for the relaxed crystal."], "in_general": "The harmonic frequencies at the zone centre of the primitive cell are calculated in the ground state's own method and magnetic order, for a metal or an insulator. They leave out the longitudinal shift, anharmonicity and the rest of the zone, so they can't show that a crystal is stable. Against 15 or more crystals' measurements, r²SCAN's and HSE06's highest frequency was typically 2 or 3% off, more if soft. Our DFT code gives the force constants, or VASP the forces on displaced atoms, from which our own scripts take them. The scripts impose the crystal's symmetry and the acoustic sum rule, and find the modes."}, "notes": ["Our DFT code calculated the vibrations at Γ by perturbation theory in PBE, for the relaxed crystal."], "values": {"lowest_optical_vibration_at_Γ_in_cm⁻¹": 77, "highest_vibration_at_Γ_without_the_longitudinal_shift_in_cm⁻¹": 876}, "structure": {"origin_choice": 2, "cell": {"a": 5.66, "c": 12.93}, "sites": [["Ba", "4a", 0, 0.25, 0.125], ["Mo", "4b", 0, 0.25, 0.625], ["O", "16f", 0.1182, 0.0165, 0.7017]], "relaxed_in": "PBE", "starting_structure": "a measured one from the Crystallography Open Database"}, "notes_on_the_results": {"notes": ["Optical vibrations at Γ in cm⁻¹, each with the element that has the largest share of its kinetic energy: 77 (×2, 78% Ba), 79 (52% Mo), 97 (×2, 51% O), 100 (×2, 43% Mo), 110 (53% Ba), 118 (74% Ba), 128 (×2, 69% O), 141 (100% O), 177 (×2, 86% O), 198 (100% O), 276 (85% O), 306 (×2, 81% O), 307 (100% O), 309 (99% O), 336 (92% O), 346 (×2, 88% O), 355 (98% O), 356 (100% O), 775 (×2, 78% O), 779 (80% O), 789 (×2, 78% O), 817 (78% O), 873 (100% O), 876 (100% O). In a polar crystal these are the transverse frequencies.", "Each element's frequency in cm⁻¹, if one of its atoms moved in every primitive cell, all in step, with the other atoms held, as a root mean square over sites and directions: Ba 89, Mo 394 and O 481. The root mean square of all the frequencies at Γ, with the three acoustic ones as zero, is 426 cm⁻¹."]}, "run_times": {"this_calculation": ["Our DFT code, PBE DFPT Γ-point phonons with their ground state (12 atoms, 4×4×4 k-mesh): 50 s on 16 vCPUs (Intel Xeon)."]}}